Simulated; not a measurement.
{"material": "amorphous Si₇₆Al₂₄ oxynitride with 16% N", "family": "silicate glasses and oxynitrides", "design": {"base": "Si", "second": "Al", "second_percent": 24, "third": null, "third_percent": 0, "fourth": null, "fourth_percent": 0, "nitrogen": 16}, "nominal_atomic_percent": {"Al": 8.76, "N": 10.16, "O": 53.35, "Si": 27.73}, "method": "One cell of this glass, which learned potentials quenched from the melt and DFT then relaxed. One cell's values scatter about the glass's. Springs kept the hot anions from pairing. So fast a quench leaves more disorder than a real glass has, and the composition may really crystallise or unmix. VASP then calculated the cells in r²SCAN+rVV10 at one k-point, without spin. A learned potential proposes how the ions follow a strain or a field, and directions in which it slides are pinned. That can leave one cell's modulus a fifth too high. The moduli are Voigt's averages, an upper bound. Neighbours are counted within 1.32 times the cation's usual distance to its three nearest anions, and their means are over the cations. The mean bond length averages each kind of bond's median. The formation energy is from the elements' crystals and molecules, with no correction. The electrons' responses are plain r²SCAN's. The spectrum is of independent electrons on a finer mesh, with the empty bands raised by HSE06's shift. Tauc's line is fitted where α is 30,000 to 200,000 per cm, and no gap is given where it ends well below the cells' lowest transitions. The index is at 633 nm, from ε∞ in a finite field, with that spectrum's dispersion.", "check_against_measurements": {"summary": "Against measurements on dense films and bulk glasses of oxides and oxynitrides, this method's mean error, and its root-mean-square error in a change, were: density 1% low and 5% (45 cases); Young's modulus 18% low and 21% (29 cases); index 1% high and 3% (34 cases); dielectric constant κ 3% low and 37% (76 cases); Tauc gap 13% low and 23% (31 cases, and 1 with no value). Over amorphous materials of all sorts, they were 1% high and 2% for 50 bond lengths, and 1% high and 13% for 53 coordination numbers. No formation energy or thermal conductivity was compared.", "properties": {"density": {"bar": "met", "least_change_taken_as_resolved": "12%"}, "Young's modulus": {"bar": "missed, with an error in a change of 21% (23% among films), against a bar of 11% and 64% for predicting no change", "least_change_taken_as_resolved": "26%"}, "refractive index": {"bar": "missed, with an error in a change of 4.1% among films, against a bar of 3.5% and 19% for predicting no change", "least_change_taken_as_resolved": "7%"}, "dielectric constant κ": {"bar": "missed, with an error in a change of 37% (45% among films), against a bar of 15% and 90% for predicting no change", "least_change_taken_as_resolved": "45%"}, "Tauc gap": {"bar": "missed, with an error in a change of 23%, against a bar of 9% and 39% for predicting no change", "least_change_taken_as_resolved": "26%"}, "mean bond length": {"bar": "missed, with an error in a change of 2.7% among films, against a bar of 2% and 22% for predicting no change", "least_change_taken_as_resolved": "4%"}, "mean coordination number": {"bar": "missed, with an error in a change of 13% (15% among films), against a bar of 10% and 69% for predicting no change", "least_change_taken_as_resolved": "17%"}}}, "atoms_in_the_cell": {"Al": 10, "N": 10, "O": 54, "Si": 27}, "density_g_per_cm3": 2.774, "youngs_modulus_gpa": 115.667, "mean_coordination": 4.081, "mean_bond_length_angstrom": 1.696, "formation_energy_ev_per_atom": -2.643, "static_dielectric_constant": 6.431, "refractive_index": 1.644, "tauc_gap_ev": 5.897, "bulk_modulus_gpa": 82.614, "shear_modulus_gpa": 45.659, "electronic_dielectric_constant": 2.663, "hse06_gap_between_levels_at_gamma_ev": 4.631, "failures": [], "structure_from_the_learned_potential": {"cubic_cell_side_angstrom": 10.686, "positions_angstrom": {"Al": [[8.5, 6.325, 3.065], [5.617, 2.572, 0.764], [1.756, 2.834, 8.296], [3.365, 9.301, 4.785], [3.167, 2.583, 2.324], [0.833, 1.584, 3.045], [1.639, 1.657, 10.403], [3.558, 7.713, 7.111], [0.543, 9.653, 0.999], [4.058, 10.574, 7.037]], "N": [[8.266, 6.191, 10.423], [7.293, 9.084, 10.549], [9.808, 9.289, 5.829], [3.456, 8.002, 10.515], [4.877, 9.434, 5.883], [8.774, 6.705, 4.836], [1.895, 3.528, 9.985], [9.182, 10.14, 8.468], [1.383, 8.265, 1.784], [10.158, 6.078, 1.939]], "O": [[5.729, 5.021, 6.081], [8.56, 4.483, 3.011], [1.697, 10.274, 10.446], [7.224, 0.33, 6.198], [4.672, 1.673, 2.189], [4.777, 2.612, 9.955], [4.231, 10.611, 10.195], [8.945, 0.68, 0.02], [0.135, 3.206, 2.842], [8.226, 4.931, 6.85], [0.278, 8.261, 8.116], [3.038, 0.762, 5.926], [9.827, 4.147, 0.488], [3.904, 5.078, 4.125], [1.453, 6.453, 3.793], [5.933, 6.64, 10.585], [8.235, 2.452, 4.903], [1.744, 9.223, 5.374], [6.494, 1.058, 0.502], [5.139, 0.856, 7.934], [6.636, 4.028, 0.644], [1.982, 3.093, 6.6], [2.765, 1.415, 8.854], [2.286, 6.661, 7.781], [2.368, 2.391, 3.904], [0.305, 1.753, 9.076], [9.923, 8.33, 3.312], [9.891, 8.913, 0.175], [6.473, 4.794, 8.739], [10.469, 0.421, 1.955], [1.908, 1.665, 1.506], [0.388, 0.681, 4.447], [0.232, 6.136, 9.604], [0.6, 0.314, 7.037], [5.371, 9.727, 1.796], [3.161, 9.358, 8.126], [8.544, 7.559, 7.376], [3.668, 7.186, 2.593], [7.899, 10.291, 2.122], [6.741, 2.82, 7.019], [9.136, 1.864, 7.257], [6.242, 3.725, 3.738], [2.19, 5.84, 0.911], [3.41, 10.256, 3.335], [4.869, 7.278, 8.192], [7.41, 8.984, 4.594], [7.418, 7.229, 2.057], [3.475, 7.415, 5.238], [3.762, 3.87, 1.352], [8.274, 2.152, 2.327], [3.958, 5.358, 9.829], [10.56, 5.952, 6.941], [4.37, 2.891, 5.385], [5.894, 0.376, 4.013]], "Si": [[4.376, 1.273, 9.247], [8.879, 0.786, 1.656], [7.808, 1.812, 6.354], [4.473, 6.866, 9.667], [6.865, 5.162, 10.244], [8.935, 8.422, 4.678], [2.709, 7.358, 1.251], [0.541, 10.259, 5.579], [9.589, 8.822, 7.455], [6.333, 10.046, 5.23], [2.861, 2.289, 5.5], [6.754, 4.411, 7.203], [7.353, 7.477, 0.466], [4.807, 0.146, 2.844], [8.82, 9.837, 10.086], [7.744, 3.111, 3.545], [10.125, 0.848, 8.022], [2.904, 4.567, 0.109], [0.444, 7.303, 2.791], [3.102, 6.481, 3.959], [3.075, 9.54, 9.794], [0.73, 6.708, 8.114], [5.081, 4.205, 4.833], [10.014, 4.307, 2.098], [9.027, 6.256, 6.454], [6.667, 10.238, 1.0], [9.886, 5.759, 0.087]]}}, "structure_relaxed_by_dft": {"cubic_cell_side_angstrom": 10.675, "positions_angstrom": {"Al": [[8.484, 6.317, 3.062], [5.601, 2.588, 0.777], [1.748, 2.827, 8.295], [3.353, 9.286, 4.778], [3.166, 2.586, 2.329], [0.837, 1.578, 3.031], [1.647, 1.642, 10.394], [3.583, 7.707, 7.094], [0.536, 9.639, 0.986], [4.053, 10.567, 7.033]], "N": [[8.257, 6.203, 10.406], [7.267, 9.085, 10.536], [9.792, 9.281, 5.818], [3.45, 7.991, 10.495], [4.863, 9.405, 5.887], [8.776, 6.702, 4.825], [1.894, 3.509, 9.979], [9.164, 10.127, 8.454], [1.381, 8.255, 1.772], [10.145, 6.071, 1.932]], "O": [[5.709, 5.02, 6.084], [8.555, 4.478, 3.019], [1.693, 10.264, 10.424], [7.216, 0.323, 6.197], [4.67, 1.679, 2.204], [4.787, 2.614, 9.941], [4.223, 10.608, 10.198], [8.919, 0.685, 0.017], [0.144, 3.2, 2.823], [8.221, 4.914, 6.826], [0.284, 8.259, 8.103], [3.034, 0.758, 5.92], [9.799, 4.148, 0.475], [3.888, 5.062, 4.118], [1.448, 6.447, 3.784], [5.92, 6.633, 10.58], [8.22, 2.445, 4.901], [1.739, 9.202, 5.37], [6.479, 1.069, 0.528], [5.154, 0.835, 7.934], [6.633, 4.034, 0.659], [1.972, 3.092, 6.598], [2.775, 1.411, 8.828], [2.303, 6.666, 7.771], [2.361, 2.39, 3.901], [0.31, 1.737, 9.076], [9.914, 8.337, 3.301], [9.868, 8.903, 0.167], [6.474, 4.795, 8.733], [10.463, 0.423, 1.936], [1.924, 1.652, 1.503], [0.387, 0.667, 4.424], [0.244, 6.136, 9.592], [0.595, 0.316, 7.024], [5.363, 9.712, 1.809], [3.171, 9.345, 8.113], [8.538, 7.542, 7.37], [3.672, 7.183, 2.592], [7.897, 10.279, 2.13], [6.723, 2.815, 7.018], [9.125, 1.868, 7.255], [6.229, 3.726, 3.735], [2.196, 5.827, 0.912], [3.392, 10.245, 3.334], [4.887, 7.269, 8.181], [7.394, 8.972, 4.589], [7.407, 7.228, 2.058], [3.471, 7.4, 5.236], [3.775, 3.858, 1.342], [8.271, 2.156, 2.326], [3.955, 5.347, 9.81], [10.558, 5.942, 6.933], [4.365, 2.88, 5.385], [5.879, 0.378, 4.024]], "Si": [[4.381, 1.274, 9.239], [8.869, 0.79, 1.653], [7.793, 1.809, 6.354], [4.47, 6.855, 9.652], [6.864, 5.163, 10.239], [8.921, 8.419, 4.663], [2.71, 7.348, 1.248], [0.536, 10.245, 5.569], [9.578, 8.812, 7.444], [6.318, 10.024, 5.237], [2.851, 2.288, 5.499], [6.746, 4.409, 7.198], [7.337, 7.481, 0.467], [4.795, 0.15, 2.85], [8.794, 9.829, 10.068], [7.732, 3.109, 3.542], [10.111, 0.846, 8.018], [2.902, 4.552, 0.1], [0.439, 7.302, 2.782], [3.097, 6.471, 3.953], [3.076, 9.529, 9.781], [0.744, 6.705, 8.1], [5.07, 4.2, 4.833], [9.998, 4.3, 2.088], [9.024, 6.243, 6.44], [6.655, 10.231, 1.01], [9.873, 5.765, 0.08]]}}, "run_times": ["melt and quench on the learned potential PET-MAD-S 1.6 (with VASP's single points, to correct its pressure), 6 runs (99 to 101 atoms): 5,389 to 7,371 s each on 4 vCPUs (AMD EPYC).", "r²SCAN+rVV10 relaxation in VASP, 6 runs (99 to 101 atoms): 190 to 765 s each on 16 vCPUs (AMD EPYC, Intel Xeon).", "r²SCAN response to a field in VASP, 4 runs (99 to 101 atoms): 608 to 1,427 s each on 16 vCPUs (AMD EPYC, Intel Xeon).", "r²SCAN+rVV10 force constants in VASP, 4 runs (99 to 101 atoms): 419 to 649 s each on 16 vCPUs (AMD EPYC, Intel Xeon).", "r²SCAN+rVV10 elastic constants in VASP, 6 runs (99 to 101 atoms): 600 to 1,413 s each on 16 vCPUs (AMD EPYC, Intel Xeon).", "HSE06 levels in VASP, 4 runs (99 to 101 atoms): 103 to 144 s each on 16 vCPUs (AMD EPYC).", "r²SCAN optical spectrum in VASP, 4 runs (99 to 101 atoms): 319 to 621 s each on 16 vCPUs (AMD EPYC).", "r²SCAN response to a field in VASP (again, by damped steps, as the Born charges had missed their sum rule) (99 atoms): 1,899 s on 16 vCPUs (AMD EPYC)."]}